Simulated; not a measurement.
{"formula": "Sc2Au3Zn5", "space_group": "Cmc2_1", "property": "Mössbauer parameters", "of": {"nucleus": "197Au"}, "method": {"name": "r²SCAN", "program": "dft", "known_error": "Those of linear gold(I) were 11 to 38% too small, and those of square-planar gold(III) up to 1.9 mm/s off, most of all where the measured one is near zero."}, "notes": ["Spin–orbit coupling is left out, which can move the gradients at and beside Au. In our tests it moved some heavy elements' by next to nothing, and Bi's in Bi₂Se₃ by over half.", "The line was fitted to shifts from −1.47 to +2.45 mm/s, so one outside that range may be further off."], "caution": "The crystal's structure or ground state is in some doubt; see the notes after the results.", "structure": {"cell": {"a": 4.376, "b": 23.717, "c": 6.645}, "sites": [["Sc", "4a", 0, 0.0172, 0], ["Sc", "4a", 0, 0.3159, 0.1269], ["Au", "4a", 0, 0.1112, 0.7356], ["Au", "4a", 0, 0.2784, 0.6694], ["Au", "4a", 0, 0.4524, 0.7872], ["Zn", "4a", 0, 0.1045, 0.342], ["Zn", "4a", 0, 0.2006, -0.0439], ["Zn", "4a", 0, 0.2094, 0.3661], ["Zn", "4a", 0, 0.3791, 0.5044], ["Zn", "4a", 0, 0.4449, 0.1813]], "relaxed_in": "r²SCAN", "starting_structure": "a calculated one from the Alexandria database"}, "values": {"sites": {"Au1": {"isomer_shift_mm_per_s": null, "quadrupole_splitting_mm_per_s": 1.94, "Vzz_1e21_V_per_m2": 18.1, "asymmetry": 0.21, "Vzz_axis": "at 80° to its shortest bond (to Zn)"}, "Au2": {"isomer_shift_mm_per_s": null, "quadrupole_splitting_mm_per_s": 2.01, "Vzz_1e21_V_per_m2": 17.9, "asymmetry": 0.59, "Vzz_axis": "at 80° to its shortest bond (to Zn)"}, "Au3": {"isomer_shift_mm_per_s": null, "quadrupole_splitting_mm_per_s": 2.0, "Vzz_1e21_V_per_m2": 17.7, "asymmetry": 0.65, "Vzz_axis": "at 38° to its shortest bond (to Zn)"}}}, "ground_state": {"method": "r²SCAN", "program": "dft", "energy_above_hull_meV_per_atom": 41, "magnetic_order": "none"}, "notes_on_the_results": {"notes": ["The parameters are for atoms at rest. Velocities are for the γ ray of 77.3 keV. The splitting has the sign of eQVzz, for the ground level's tabulated quadrupole moment Q of +547 mb (Stone, IAEA, INDC(NDS)-0833, 2021). A site's number counts its element's sites in the structure's order.", "At Au1 the isomer shift comes out as +4.92 mm/s.", "At Au2 the isomer shift comes out as +4.06 mm/s.", "At Au3 the isomer shift comes out as +5.05 mm/s.", "By Löwdin's projections in the DFT code, Au1's d orbitals hold 9.68 electrons, and dxy + dx²−y² − (dxz + dyz)/2 − dz² is −0.01, with z along the axis of Vzz; Au2's d orbitals hold 9.73 electrons, and dxy + dx²−y² − (dxz + dyz)/2 − dz² is −0.02, with z along the axis of Vzz; Au3's d orbitals hold 9.70 electrons, and dxy + dx²−y² − (dxz + dyz)/2 − dz² is −0.02, with z along the axis of Vzz. These counts move charge from anions to cations, so they compare only between sites with like neighbours, and to about 0.03 electron. A positive imbalance makes Vzz more positive, but uneven p orbitals, which aren't counted, often outweigh it.", "The isomer shift is against a source in Pt, from the density at the nucleus by a straight line that is fitted to the measured shifts of 12 sites. It misses those by nearly a fifth of their range, so the shift isn't given as a value.", "The remaining notes are on the crystal's structure and ground state.", "The crystal's relaxation moved far from the starting structure."]}, "run_times": {"this_property": ["r²SCAN single point with electric field gradients (20 atoms, 560 k-points): 3.6 min on 4 vCPUs (Intel Xeon).", "r²SCAN single point with electric field gradients on a coarser k-mesh as a check (20 atoms, 336 k-points): 5.2 min on 4 vCPUs (Intel Xeon).", "r²SCAN single point (20 atoms, 336 k-points): 2.0 min on 16 vCPUs (Intel Xeon).", "Together these used 67 vCPU-minutes."]}}